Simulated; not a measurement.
{"formula": "RbLaCdTe3", "space_group": "Cmcm", "property": "spin–orbit splittings at the band edges", "method": {"name": "r²SCAN with spin–orbit coupling", "program": "dft", "known_error": "In our tests on 11 semiconductors with no atom heavier than tellurium, r²SCAN's split-off energies were typically 5% under the measured ones (in Carrier and Wei, arXiv:cond-mat/0403409), while its gaps are usually too narrow, and its spin splittings have had only one test against measurement (Sakano et al., arXiv:1205.3005)."}, "notes": ["The bands, and so the gap, were made self-consistent with spin–orbit coupling, with no atom moved.", "The crystal has an inversion, which with time reversal keeps every level twofold, so no band's spins are split.", "The remaining notes are on the crystal's structure and ground state.", "The gap in r²SCAN+rVV10 is typically 20 to 30% too narrow, by our tests.", "With spin–orbit coupling a gap in r²SCAN+rVV10 is usually too narrow, so it needn't be nearer the real one than the gap without."], "caution": "Some of these results are doubtful; see the notes after them.", "values": {"r²SCAN_gap_without_the_coupling_eV": 2.1, "r²SCAN_gap_with_the_coupling_eV": 1.88, "valence_top_at": "Γ", "conduction_bottom_at": "Γ", "valence_spin_splitting_meV": 0, "valence_spin_splitting_coefficient_α_eV_Å": 0, "conduction_spin_splitting_meV": 0, "conduction_spin_splitting_coefficient_α_eV_Å": 0}, "structure": {"cell": {"a": 4.642, "b": 15.897, "c": 12.172}, "sites": [["Rb", "4c", 0, 0.2498, 0.25], ["La", "4a", 0, 0, 0], ["Cd", "4c", 0, 0.5371, 0.25], ["Te", "4c", 0, 0.9278, 0.25], ["Te", "8f", 0, 0.3653, 0.558]], "relaxed_in": "r²SCAN+rVV10", "starting_structure": "a calculated one, made by putting other elements into a structure from the Materials Project or the Crystallography Open Database and relaxing it with the learned potential PET-OMat"}, "ground_state": {"method": "r²SCAN+rVV10", "program": "dft", "energy_above_hull_meV_per_atom": 0, "magnetic_order": "none"}, "notes_on_the_results": {"notes": ["Without the coupling, the valence edge at Γ has three levels within 114 meV. With it, the second pair of levels there lies 105 meV lower than the first, and the third 191 meV lower. The closest fit to one threefold level has a split-off energy of 113 meV. That doesn't count as a value, since without the coupling another level lies only 52 meV beyond them, and may be among those pairs.", "Without the coupling, the conduction edge isn't a threefold level that lies clear of the other bands, so it gets no split-off energy."]}, "run_times": {"this_property": ["r²SCAN single point, 2 runs (12 atoms): 11 s (24 k-points) and 27 s (96 k-points) on 4 vCPUs (Intel Xeon).", "r²SCAN single point with band energies (12 atoms, 24 k-points, bands at 49 k-points): 17 s on 16 vCPUs (Intel Xeon).", "r²SCAN single point with band energies (12 atoms, 24 k-points, bands at 8 k-points): 19 s on 4 vCPUs (Intel Xeon).", "r²SCAN+SOC single point with band energies (12 atoms, 24 k-points, with a search for the band edges over many further k-points): 32 s on 16 vCPUs (Intel Xeon).", "Together these used 17 vCPU-minutes."]}}